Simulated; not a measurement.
{"formula": "RbAm(CO3)2", "space_group": "C2/c", "property": "relaxed structure and formation energy", "method": {"name": "r²SCAN", "program": "dft", "known_error": "On compounds of Pa to Cm in our tests, with or without rVV10, it missed over 50 measured formation enthalpies by 0.07 to 0.08 eV per atom and 147 volumes by 2.2% on average."}, "notes": ["DFT took every step of the relaxation. No distortion of lower symmetry was looked for, except any that an order of spins or orbitals brings, so the crystal may be unstable against one.", "The values with spin–orbit coupling rest on a further run, with no atom moved and the spins started along c. All the others leave it out. With Pa to Cm we haven't tested the coupling's effect on the formation energy against measurement, and it can differ much between functionals and between programs.", "The hull is built from a list of measured and predicted phases of these elements, in the same method. Most of those were relaxed by a learned potential and then loosely by DFT, which in a few left the potential's cell as it was.", "In our tests the cohesive energies of Th to Cm missed by up to 1 eV per atom.", "The density takes Am's mass number as 243.", "A label such as O1 counts that element's sites, in the structure's order.", "Our list of phases has no other structure of this formula, so none was compared.", "Nearly all the compounds of Am from which the hull is built are copies of like elements' compounds, so a missing competing phase is likelier than usual.", "A partly filled 5f shell has several states in r²SCAN, and a calculation can end in one that is up to 0.1 eV per atom above the lowest, with another gap and another ranking of the magnetic orders. In our tests against measurement, r²SCAN bound trivalent americium too weakly, by about 0.8 eV for each Am atom, and tetravalent by 0.4. So it can make americium divalent where it really isn't.", "The moments on americium are the spins alone, without the orbital moment. In trivalent americium, the usual kind, the orbital moment cancels the spin, so americium may really have no moment.", "Americium has no stable isotope, so this crystal is radioactive.", "Its two gaps alone don't show whether spin–orbit coupling has inverted the bands.", "With spin–orbit coupling a gap in r²SCAN is usually too narrow, unless the bands are inverted, so it needn't be nearer the real one than the gap without.", "r²SCAN can choose the wrong magnetic order, or give one to a crystal that really has none."], "caution": "Some of these results are doubtful; see the notes after them.", "structure": {"cell": {"a": 8.91, "b": 9.721, "c": 7.132, "beta": 111.84}, "sites": [["Rb", "4e", 0, 0.1243, 0.25], ["Am", "4e", 0, 0.6019, 0.25], ["C", "8f", 0.2327, 0.3849, 0.2593], ["O", "8f", 0.0901, 0.3881, 0.1123], ["O", "8f", 0.1725, 0.2157, 0.7215], ["O", "8f", 0.2332, 0.0141, 0.6169]], "relaxed_in": "r²SCAN", "before_relaxation": {"source": "a guess, made by putting other elements into another crystal's structure, with its cell estimated from like compounds, by learned potentials and a fit to DFT's volumes", "space_group": "C2/c", "cell": {"a": 8.831, "b": 9.622, "c": 7.246, "beta": 111.54}, "sites": [["Rb", "4e", 0, 0.1142, 0.25], ["Am", "4e", 0, 0.5959, 0.25], ["C", "8f", 0.2275, 0.3763, 0.248], ["O", "8f", 0.0857, 0.383, 0.103], ["O", "8f", 0.175, 0.2236, 0.7375], ["O", "8f", 0.2404, 0.0249, 0.6237]]}}, "values": {"formation_energy_eV_per_atom": -2.144, "energy_above_hull_meV_per_atom": 0, "cohesive_energy_eV_per_atom": 5.67, "band_gap_eV": 0.63, "gap_is_direct": false, "least_direct_gap_eV": 0.69, "density_g_per_cm3": 5.2, "volume_Å3_per_atom": 14.33, "magnetic_order": "ferromagnetic", "kind_of_order_is_decided_in_this_method": false, "net_moment_μB_per_formula_unit": 6.0, "formation_energy_with_spin_orbit_eV_per_atom": -2.153, "band_gap_with_spin_orbit_eV": 0.42, "dimensions_of_bonding": 3, "is_polar": false, "nearest_neighbours_Å": {"C–O": 1.27, "Am–O": 2.4, "Rb–O": 2.88}, "neighbours": {"Rb": "10 O at 2.88 to 3.26 Å [2 more O at 3.68 Å]", "Am": "8 O at 2.40 to 2.55 Å", "C": "3 O (1 at 1.27, 1 at 1.28 and 1 at 1.31 Å)", "O1": "1 C at 1.31 Å, 2 Am at 2.41 and 2.55 Å and 1 Rb at 2.96 Å", "O2": "1 C at 1.27 Å, 1 Am at 2.40 Å and 2 Rb at 3.25 and 3.26 Å", "O3": "1 C at 1.28 Å, 1 Am at 2.48 Å and 2 Rb at 2.88 and 2.92 Å"}, "shortest_distances_of_other_pairs_Å": {"Rb–C": 3.26}, "lowest_mixture_of_other_formulas": [{"formula": "Rb2C2O5", "space_group": "P2_1", "share_of_atoms": 0.45, "formation_energy_eV_per_atom": -1.755, "structure_is_from": "our own calculations"}, {"formula": "Am2O2(CO3)", "space_group": "Cmcm", "share_of_atoms": 0.4, "formation_energy_eV_per_atom": -2.68, "structure_is_by_analogy": true}, {"formula": "CO2", "space_group": "Pa-3", "share_of_atoms": 0.15, "formation_energy_eV_per_atom": -1.365, "structure_is_from": "the Materials Project"}], "energy_above_that_mixture_meV_per_atom": -78}, "notes_on_the_results": {"notes": ["The lowest orders that were compared lie within 1 meV per magnetic atom of each other, so in this method the crystal would order only below about 10 K, if at all, unless other pairs of spins couple more strongly.", "Through its 8 O, Am shares edges with 2 Am and 2 C, and corners with 4 C. Through its 3 O, C shares an edge with 1 Am, and corners with 2 Am. That count leaves out Rb.", "The formation energy is relative to bcc Rb, distorted double hcp Am (antiferromagnetic in r²SCAN, unlike the real metal), graphite and O₂ molecules.", "The relaxed crystal is itself among the listed phases, one built by analogy with a form of RbSmC₂O₆.", "The magnetic order is undecided, since the lowest states are too close to rank with confidence.", "The gap depends on the order: in r²SCAN and on the same k-points, another state, with opposed spins and no net moment, has a gap that is 0.07 eV wider.", "The band gap is indirect, from Γ to the zone-boundary point k = (0, 1, 0). Both edges of the gap belong to the majority spin. The least direct gap within one spin lies at the zone-boundary point k = (0, 1, 0). r²SCAN puts the filled 5f levels of americium too high and the empty ones too low, so the real gap may be much wider than r²SCAN's, as it was by 1.5 to 2 eV in our tests of three dioxides. Here k is in the reciprocal axes of the conventional cell."]}, "run_times": {"relaxation_and_ground_state": ["r²SCAN single point, 3 runs (20 atoms, spin-polarised): from 55 s to 91 s (both of those: 45 k-points, light settings) on 4 vCPUs (Intel Xeon), summing to 3.8 min.", "r²SCAN single point, 14 runs (spin-polarised): from 16 s (20 atoms, 50 k-points, light settings) to 95 s (40 atoms, 24 k-points, light settings) on 16 vCPUs (Intel Xeon), summing to 10 min.", "r²SCAN relaxation (20 atoms, 84 k-points, spin-polarised, 10 steps): 2.0 min on 16 vCPUs (AMD EPYC).", "r²SCAN single point with band energies, 3 runs (20 atoms, spin-polarised): from 14 s (45 k-points, bands at 15 k-points) to 84 s (144 k-points, bands at 114 k-points) on 16 vCPUs, summing to 2.3 min.", "r²SCAN+SOC single point with band energies, 2 runs (20 atoms, 45 k-points): 2.7 min (bands at 15 k-points) and 10 min (with a search for the band edges over many further k-points) on 16 vCPUs (Intel Xeon).", "Together these used 7.5 vCPU-hours."]}}